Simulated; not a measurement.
{"formula": "NaPrTiO4", "space_group": "P4/nmm", "property": "lattice thermal conductivity", "of": {"temperature_K": 300}, "method": {"name": "the phonons' Boltzmann equation with three-phonon, four-phonon and isotope scattering, and wave-like tunnelling between branches, on forces from r²SCAN", "program": "Our DFT code, phono3py 4.13 and FourPhonon 1.3, with our own scripts for the force constants", "known_error": "In our tests near 300 K, some in PBEsol, crystals that were too anharmonic for this method or had imaginary modes came out at 0.3 to 4 times the measured value."}, "notes": ["The crystal is taken as perfectly ordered, and any mixing of its elements on one kind of site, as in a solid solution, would usually lower the conductivity, and greatly if their masses differ widely.", "An element's sites are numbered in the order in which the structure lists them.", "Wavevectors q are in the reciprocal axes of the conventional cell.", "Our tests of these vibrations against measurement had no crystal with a partly filled 4f shell in the core.", "The remaining notes are on the crystal's structure and ground state.", "Pr is calculated as trivalent, with its 4f electrons held in the core, so their moment and levels are left out. Its PAW file is pslibrary's, regenerated with an added f projector that was set by agreement with VASP.", "Pr's filled 4f level can really lie above the anions' bands, and narrow the gap greatly.", "The gap in r²SCAN is usually too narrow, unless a real 4f level lies inside it."], "caution": "Some of these results are doubtful; see the notes after them.", "structure": {"origin_choice": 2, "cell": {"a": 3.734, "c": 13.087}, "sites": [["Na", "2c", 0.25, 0.25, 0.0826], ["Pr", "2c", 0.25, 0.25, 0.3903], ["Ti", "2c", 0.25, 0.25, 0.7749], ["O", "2c", 0.25, 0.25, 0.5715], ["O", "2c", 0.25, 0.25, 0.9081], ["O", "4f", 0.75, 0.25, 0.262]], "relaxed_in": "r²SCAN", "starting_structure": "a calculated one from the Materials Project"}, "values": {"conductivity_W_per_m_K": null}, "ground_state": {"method": "r²SCAN", "program": "our DFT code", "energy_above_hull_meV_per_atom": 0, "magnetic_order_without_4f_moments": "none"}, "notes_on_the_results": {"notes": ["The conductivity isn't settled, since the calculation gives its phonons a mean width of 9.2% of their frequencies, which is too wide for the method, whose limit is 8%. That width may be the method's error, since the crystal has stiff bonds, with phonons up to 915 cm⁻¹, and where such bonds swing, as in a molecular ion, this method can overstate four-phonon scattering. Without four-phonon scattering, whose calculated rates are unsure once they are so high, the mean width would be 4.7%. The fitted force constants give no imaginary phonon.", "The solution itself came to 2.96 W/(m K), as a mean over directions. That and the figures below may be far off, and count as no values. In our tests, crystals that were too anharmonic mostly came out at 0.4 to 0.9 times their measured conductivities, but CuI at 4 times. The force constants were fitted to the forces in 72 randomly displaced supercells, with Born charges found by perturbation theory in our DFT code with r²SCAN.", "By direction, the solution came to 3.61 W/(m K) in the plane of a and b, and 1.66 along c.", "The heat capacity is 2.55 MJ/(m³ K). In displacements as large as classical thermal motion's, the cubic forces are 14% of the harmonic ones. The strongest bonds set that figure, which says little of a loosely held atom. Over all the modes, most of which carry little heat, the phonons' widths are on average 9.2% of their frequencies, and would be 4.7% without four-phonon scattering. Four-phonon collisions make 20% of the scattering of those that carry the heat.", "Half of the heat is carried by phonons below 111 cm⁻¹, and nine tenths below 408, in a spectrum that reaches 915. Half is carried by free paths of over 4.0 nm, in modes that hold 2.3% of the heat capacity. Half is carried by phonons that are faster than 3.4 km/s, and half by those that live longer than 0.86 ps. These medians follow whichever modes still carry the heat, so more scattering can raise them. Those figures are of the mean over directions. In the worst one, half of the heat is carried by modes that hold 0.19% of the heat capacity, and the carriers' velocities have a median component that way of 2.4 km/s, and their lifetimes a median of 7.3 ps. In the best, those are 1.4%, 3.1 km/s and 0.77 ps.", "By frequency, in steps of 50 cm⁻¹ from zero, the shares of the heat are 32, 17, 4, 4, 3, 5, 10, 12, 7 and 1%, with 5% above 500. By branch, counted from the lowest at each wavevector, the first 6 carry 17, 15, 14, 2, 1 and 1%, and the other 36 together 50%.", "These are the 8 modes with the largest shares of the heat on this mesh of 507 wavevectors, each with its number of equivalent wavevectors, its frequency, speed and lifetime, and their joint share: branch 3 at q = (1/13, 0, 0), ×4, 45 cm⁻¹, 6.1 km/s, 14 ps, 6.6%; branch 1 at q = (1/13, 0, 0), ×4, 23 cm⁻¹, 3.5 km/s, 37 ps, 5.5%; branch 2 at q = (1/13, 1/13, 0), ×4, 37 cm⁻¹, 3.5 km/s, 28 ps, 3.8%; branch 1 at q = (1/13, 0, 1/3), ×8, 29 cm⁻¹, 2.7 km/s, 13 ps, 2.5%; branch 2 at q = (1/13, 1/13, 1/3), ×8, 46 cm⁻¹, 3.2 km/s, 9.8 ps, 2.2%; branch 3 at q = (0, 0, 1/3), ×2, 44 cm⁻¹, 4.4 km/s, 12 ps, 1.9%; branch 2 at q = (1/13, 0, 1/3), ×8, 37 cm⁻¹, 3.1 km/s, 7.4 ps, 1.8%; branch 3 at q = (1/13, 1/13, 0), ×4, 60 cm⁻¹, 5.2 km/s, 5.0 ps, 1.4%. The modes nearest Γ also stand for the longer waves that the mesh misses, so their shares, and those of the lowest frequencies, depend on the mesh. The four-phonon rates are sampled at random, so the lifetime and share of a mode that is scattered mostly that way can be far off.", "It would be 27% higher without four-phonon scattering, the same with one isotope of each element, and 1% lower by relaxation times, which treat every collision as resisting the flow. Tunnelling between modes gives 19% of it, or 0.55 W/(m K), which is left out of the shares of the heat above. Our own correction for the longest sound waves, which phono3py's mesh samples poorly, gives 9% of the conductivity. In grains of 100 nm, whose walls scatter every phonon, it is 2.56 W/(m K), or 86% as much. That includes 0.55 W/(m K) of tunnelling, which was calculated again with the walls' scattering added to the modes' widths. Of the heat in those grains, tunnelling aside, half is carried below 199 cm⁻¹ and nine tenths below 414, and the lowest three branches carry 36%. With tunnelling, the conductivity within such a grain is 3.12 W/(m K) along a, 3.12 along b and 1.42 along c. Tunnelling isn't calculated again for the mean values without four-phonon scattering and with one isotope of each element, but is held at 0.55 W/(m K).", "By the fitted force constants, the lowest optical mode at Γ is 68 cm⁻¹, moving the atoms mostly perpendicular to c, with 69% of its kinetic energy on Pr, 16% on O (12% on O3) and 14% on Ti; and the lowest mode of the waves that double the cell, at Z, is 31 cm⁻¹, moving the atoms mostly perpendicular to c, with 63% of its kinetic energy on Pr, 22% on O (12% on O3) and 15% on Ti. Under 40 cm⁻¹ the fit can be off by tens of cm⁻¹, and can hide a weak instability. A mode can be low because its atoms are heavy, so these shares needn't show which atom is held most loosely.", "At 300 K its phonons are strongly damped. Heat then also shifts their frequencies, which is left out, and can change the value by a third or more. The widths and the four-phonon share may be too high, and the conductivity too low, since the crystal has stiff bonds, with phonons up to 915 cm⁻¹, and where such bonds swing, as in a molecular ion, this method can overstate four-phonon scattering. The 4f levels of Pr, which scatter phonons and hold heat in a real crystal, are left out.", "A separate calculation of its harmonic spectrum, by frozen waves, found no imaginary mode at its own wavevectors."]}, "run_times": {"this_property": ["Drawing of randomly displaced supercells: 1 s on 4 vCPUs (Intel Xeon).", "Our DFT code, r²SCAN single point, 66 runs: from 19 s (42 atoms, 6 k-points) to 57 s (70 atoms, 4 k-points) on 4 vCPUs, summing to 35 min.", "Our DFT code, r²SCAN single point, 10 runs: from 11 s (56 atoms, 8 k-points) to 25 s (70 atoms, 10 k-points) on 16 vCPUs, summing to 2.5 min.", "Our DFT code, r²SCAN DFPT permittivity and Born charges with their ground state (14 atoms, 50 k-points, 144-point k-mesh for the field's response in a reduced basis, 288-point k-mesh for the sum of the electric susceptibility): 82 s on 16 vCPUs (AMD EPYC).", "phono3py and FourPhonon, phonon Boltzmann transport with three-phonon scattering and randomly sampled four-phonon processes, after a fit of force constants to given forces (14 atoms, 507 three-phonon q-points): 2.9 min on 16 vCPUs (Intel Xeon).", "Together these used 4.1 vCPU-hours."]}}